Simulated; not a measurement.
{"formula": "YNiAu", "space_group": "C2/m", "property": "relaxed structure and formation energy", "method": {"name": "r²SCAN", "program": "our DFT code", "known_error": "On alloys and other crystals with few anions or none in our tests, it missed measured formation enthalpies by 0.05 eV per atom and volumes by 1.5% on average. Its competing phases and elements may have used any of our builds. Put on one zero, their energies agreed within 0.13 meV per atom in nine of ten, but about one magnetic run in fifty ended in another state."}, "notes": ["A learned potential took the relaxation's first steps, and DFT finished it. No distortion of lower symmetry was looked for, except any that an order of spins or orbitals brings, so the crystal may be unstable against one.", "The values with spin–orbit coupling rest on a further run, with no atom moved. All the others leave it out. In our tests on six compounds, our DFT code and VASP differed by 0.01 eV per atom on average in the coupling's effect on the formation energy.", "The hull is built from a list of measured and predicted phases of these elements, in the same method. Most of those were relaxed by a learned potential and then loosely by DFT, which in a few left the potential's cell as it was.", "In our tests the cohesive energies of 22 transition metals missed by 0.4 eV per atom on average, and a compound carries its elements' errors in proportion.", "The states at the Fermi level are averaged over about 0.1 eV.", "The formation energy is relative to hcp Y (ferromagnetic in r²SCAN, unlike the real metal; the moments lower that metal by about 40 meV per Y atom), ferromagnetic fcc Ni and fcc Au.", "Our list of phases has no other structure of this formula, so none was compared."], "values": {"formation_energy_eV_per_atom": -0.619, "energy_above_hull_meV_per_atom": 65, "cohesive_energy_eV_per_atom": 4.68, "band_gap_eV": 0.0, "states_at_fermi_level_per_eV_per_atom": 0.68, "unenhanced_sommerfeld_coefficient_mJ_per_K2_per_mol_of_atoms": 1.61, "density_g_per_cm3": 10.2, "volume_Å3_per_atom": 18.69, "magnetic_order": "none", "formation_energy_with_spin_orbit_eV_per_atom": -0.635, "band_gap_with_spin_orbit_eV": 0.0, "states_at_fermi_level_with_spin_orbit_per_eV_per_atom": 0.68, "dimensions_of_bonding": 3, "is_polar": false, "nearest_neighbours_Å": {"Ni–Ni": 2.29, "Ni–Au": 2.57, "Y–Ni": 2.86}, "neighbours": {"Y": "5 Ni (2 at 2.86, 1 at 2.93 and 2 at 2.95 Å), 6 Au at 3.09 to 3.35 Å and 4 Y (1 at 3.49, 1 at 3.68 and 2 at 3.70 Å)", "Ni": "1 Ni at 2.29 Å, 3 Au (2 at 2.57 and 1 at 2.74 Å) and 5 Y (2 at 2.86, 1 at 2.93 and 2 at 2.95 Å)", "Au": "3 Ni (2 at 2.57 and 1 at 2.74 Å), 3 Au (1 at 2.98 and 2 at 3.17 Å) and 6 Y at 3.09 to 3.35 Å"}, "lowest_mixture_of_other_formulas": [{"formula": "YNi5", "space_group": "P6/mmm", "share_of_atoms": 0.4, "formation_energy_eV_per_atom": -0.292, "structure_is_from": "the Materials Project"}, {"formula": "Y7Au10", "space_group": "Cmce", "share_of_atoms": 0.378, "formation_energy_eV_per_atom": -0.939, "structure_is_by_analogy": true}, {"formula": "YAu", "space_group": "Cmcm", "share_of_atoms": 0.222, "formation_energy_eV_per_atom": -0.957, "structure_is_from": "the Materials Project"}], "energy_above_that_mixture_meV_per_atom": 65}, "structure": {"cell": {"a": 9.89, "b": 4.034, "c": 6.91, "beta": 125.55}, "sites": [["Y", "4i", 0.0597, 0, 0.3068], ["Ni", "4i", 0.3658, 0, 0.3323], ["Au", "4i", 0.3204, 0, 0.9018]], "relaxed_in": "r²SCAN", "before_relaxation": {"source": "a calculated one from the Alexandria database", "space_group": "C2/m", "cell": {"a": 9.999, "b": 4.033, "c": 6.998, "beta": 125.28}, "sites": [["Y", "4i", 0.0597, 0, 0.3082], ["Ni", "4i", 0.3653, 0, 0.3348], ["Au", "4i", 0.3226, 0, 0.9056]]}}, "notes_on_the_results": {"notes": ["No lower state came from starting with parallel or opposed spins."]}, "run_times": {"relaxation_and_ground_state": ["The learned potential PET-OMat, first guess at the structure, which DFT may not use (6 atoms): 10 s on 4 vCPUs (AMD EPYC).", "Our DFT code, r²SCAN single point, 10 runs (6 atoms): from 11 s (320 k-points, light settings) to 28 s (288 k-points, spin-polarised, light settings) on 4 vCPUs (AMD EPYC), summing to 2.9 min.", "Our DFT code, r²SCAN single point, 4 runs (12 atoms, spin-polarised, light settings): from 13 s (162 k-points) to 18 s (144 k-points) on 16 vCPUs (AMD EPYC), summing to 59 s.", "Our DFT code, r²SCAN relaxation (6 atoms, 384 k-points, 6 steps): 12 s on 16 vCPUs (AMD EPYC).", "Our DFT code, r²SCAN single point with band energies (6 atoms, 400 k-points, bands at 505 k-points): 11 s on 16 vCPUs (AMD EPYC).", "Our DFT code, r²SCAN single point with density of states (6 atoms, 196 k-points, 1,568-point k-mesh for the density of states): 8 s on 16 vCPUs (AMD EPYC).", "Our DFT code, r²SCAN+SOC single point with density of states (6 atoms, 196 k-points, 1,568-point k-mesh for the density of states): 31 s on 16 vCPUs (AMD EPYC).", "Together these used 44 vCPU-minutes."]}}